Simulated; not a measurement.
{"formula": "Cs2IrCl5F", "space_group": "I4mm", "property": "refractive index and optical absorption", "method": {"name": "r²SCAN+rVV10 by independent particles, moved to HSE06's gap, without excitons, local fields, phonons or spin–orbit coupling", "program": "The DFT code (and the DFT code for the ground state's spin–orbit coupling)", "known_error": "We have no test on magnets, and in our tests on 54 other crystals with direct gaps over 1.2 eV, it missed the refractive index measured below the gap by 3% on average."}, "notes": ["Spin–orbit coupling, which is left out, may change the gap and this spectrum.", "The onsets share the error of HSE06's gap. In our one test on a magnet of a 4d or 5d metal HSE06's gap was about 2 eV wider than the measured one, and in 44 magnetic insulators of 3d metals it missed by 0.7 eV on average.", "Coordinates of k are in the reciprocal axes of the conventional cell.", "The remaining notes are on the crystal's structure and ground state.", "Without a U, the gap in r²SCAN+rVV10 of a compound with moments on an open d shell can be several times too narrow.", "The magnetic orders were compared without spin–orbit coupling, which is strong on Ir, and can change which is lowest.", "r²SCAN+rVV10 can choose the wrong magnetic order, or give one to a crystal that really has none."], "caution": "Some of these results are doubtful; see the notes after them.", "values": {"refractive_index_at_long_wavelengths": 1.91, "electronic_permittivity": 3.66, "refractive_index_at_589_nm": 1.75, "refractive_index_at_589_nm_by_polarisation": {"across c": 1.81, "along c": 1.64}, "birefringence_at_long_wavelengths": 0.014, "birefringence_at_589_nm": 0.188, "abbe_number": null, "onset_of_direct_absorption_at_1_per_μm_eV": 1.55, "onset_above_band_gap_eV": 0.05, "onset_of_direct_absorption_at_10_per_μm_eV": 1.59, "direct_absorption_at_589_nm_per_μm": 0.062, "efficiency_of_an_ideal_solar_cell_0.5_μm_thick_by_direct_absorption_percent": 14.6}, "structure": {"cell": {"a": 7.073, "c": 10.058}, "sites": [["Cs", "4b", 0, 0.5, 0], ["Ir", "2a", 0, 0, 0.2462], ["Cl", "2a", 0, 0, 0.0176], ["Cl", "8c", 0.2335, 0.2335, 0.251], ["F", "2a", 0, 0, 0.4404]], "relaxed_in": "r²SCAN+rVV10", "starting_structure": "a calculated one from the Alexandria database"}, "ground_state": {"method": "r²SCAN+rVV10", "program": "The DFT code, and the DFT code for spin–orbit coupling, in r²SCAN's locally collinear form", "energy_above_hull_meV_per_atom": 13, "magnetic_order": "ferromagnetic", "kind_of_order_is_decided_in_this_method": false}, "notes_on_the_results": {"notes": ["Every transition is moved up by 1.21 eV, which makes the least direct gap 1.55 eV, as in HSE06. The band gap in HSE06 is 1.50 eV, and without phonons nothing is absorbed between the two.", "The transition across r²SCAN+rVV10's least direct gap, at the zone-boundary point k = (0.5, 0.5, 0.5), is forbidden or nearly so: its Kane energy 2|p|²/m is under 0.01 eV. No transition at that point up to 3.0 eV higher has a mean Kane energy of 1 eV. But absorption is strong just above that gap, so the transition across the least direct gap doesn't describe the edge.", "The polarisations' onsets lie close together: their spread, from where one reaches 1 per μm to where all do, is 0.04 eV.", "Up to 9 eV, the mean ε₂, smoothed by 0.1 eV, has 5 peaks, of which the lowest in energy and the most prominent are 2.7 at 1.7 eV, 1.6 at 3.5 eV, 2.7 at 5.8 eV and 3.3 at 7.7 eV.", "Light of 589 nm lies above the direct gap, so the index there is the real part of a complex one, which we haven't tested and which can change fast with the wavelength. The mean index rises by 0.3533 from 656 to 486 nm, for an Abbe number of 2.1, which doesn't count, since the crystal absorbs at or near those wavelengths.", "The mean indices, the absorption, its onsets and the efficiency are from n and k averaged over the three principal polarisations, whose permittivities are the eigenvalues of the complex tensor. The electronic permittivity is the mean of those eigenvalues in the static limit, and so needn't be the mean index squared. At 589 nm the three polarisations have indices of 1.64, 1.79 and 1.83, and coefficients 4πk/λ of 0.06, 0.12 and under 0.01 per μm. The calculated state has less symmetry than the space group, so the principal polarisations aren't those that the space group singles out, and this spectrum is that of one domain. A figure across c is from ε averaged over that plane. Where the polarisations differ much, a real film or powder can be far from their mean, depending on its grains' size and orientation.", "Sunlight (AM1.5G) offers 29.0 mA/cm² above the band gap of 1.50 eV, of which a film 500 nm thick on a mirror, with no reflection at its front, absorbs 13.4. With only the radiative loss of a perfect absorber with that gap, a film's efficiency would be 14.6%. That is as uncertain as the absorption near the edge.", "The shift exceeds the gap that it corrects, so the strength of the absorption near the edge is uncertain. Where that absorption is strong, the index is uncertain too, even at long wavelengths. A first run for the transitions at the least direct gap, which isn't listed, settled in another electronic state. It was repeated from the ground state's saved density, and its time includes finding that density again. That density is from an SCF without the optical output, with a smearing of 0.05 eV, starting moments of up to 0.80 μB (the ground state's reach 0.47) and the setting algorithm: direct_min, after 3 other starts had missed the state. The listed iterations are the optical run's alone. In a magnet one shift for all transitions is crude, and those within an ion's own shell, which colour many such crystals, are missing. If p, d or f levels of Ir form a band edge, spin–orbit coupling mixes them, which can brighten a weak or forbidden transition, though not one that parity forbids.", "The order of its orbitals, or a slight distortion, splits polarisations that the given structure makes alike, so the spread of the onsets is unsure, and the birefringence may owe something to that order.", "The remaining notes are on the crystal's structure and ground state.", "Spin–orbit coupling takes the ground state's largest spin moment from 0.47 to 0.24 μB.", "The two runs' gaps are 0.46 eV with the coupling and 0.27 eV without it, and the gap that is given adds that change to the ground state's own.", "With spin–orbit coupling, Ir's spin density can point many ways within each atom, and r²SCAN has no unique form for that. The run with it takes the locally collinear form, which follows the spin's direction at each point. The gap and Ir's spin can depend strongly on that choice, and on the code. The projected form, which is the DFT code's default and takes only the spin along one axis, tends to give narrower gaps, and the multicollinear form wider ones. None is known to be the most accurate."]}, "run_times": {"this_property": ["HSE06 single point with band energies (9 atoms, 3×3×3 k-mesh, bands at 7 k-points, spin-polarised): 34 s on 16 vCPUs (Intel Xeon).", "r²SCAN+rVV10 single point with independent-particle optics (9 atoms, 144 k-points, 36-point k-mesh for the optics, 90 bands, k·p interpolation between the k-points, spin-polarised): 37 s on 16 vCPUs (AMD EPYC).", "r²SCAN+rVV10 single point with independent-particle optics (9 atoms, 144 k-points, 1 k-point for the optics, 18 empty bands, spin-polarised): 6.3 min on 16 vCPUs (Intel Xeon).", "Together these used 2.0 vCPU-hours."]}}